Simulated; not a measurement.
{"material": "P-31m Ta₂N(10-10) on I4/mcm Mo₅Si₃(101)", "family": "joints between two conductors", "design": {"substrate": "Mo5Si3", "film": "Ta2N", "fit": 1}, "method": "One abrupt interface between two stoichiometric slabs in vacuum, at 0 K, with the film strained to the substrate. Indices are on the axes of each space group's standard setting. Each crystal was relaxed beforehand in r²SCAN+rVV10 in VASP. The learned potential PET-MAD ranked its faces and endings, and with D3 chose the arrangement, and but for magnetic metals and some other magnets set the film's thinning and inner displacements and each slab's far face, which DFT holds as they are. r²SCAN+rVV10 in our DFT code (PAW, 480 eV, dipole correction) relaxed up to 6 Å on each side of the interface, and the same atoms of each slab alone, for up to three pairs of endings. The values are those of the pair with the highest work of separation less the cost of its two cuts, which is the potential's less what the bare slabs gain in DFT.", "check_against_measurements": {"summary": "The works were compared with published values for 30 pairs. The 6 pairs of solid elements, whose values rest on estimated surface energies, were 0.27 J/m² off (root mean square), but the 24 of a metal on a carbide, nitride or boride, mostly measured as liquid drops and then raised by 28% (the median by which the solid metals' calculated surface energies exceed their liquids' measured surface tensions), were 1.3 J/m² too high on average, and their differences hardly beat predicting none (1.15 against 1.26 J/m²). The work functions of 41 faces, nearly all of elements, were 0.31 eV off, and 0.11 eV too low on average. Works between other compounds, and the distance, are unchecked. About a fifth of the library was added after this comparison: most of its magnets, ordered alloys and semimetals, every crystal of over 24 atoms, and those with Pr, Nd or a noble gas.", "properties": {"work of separation": {"bar": "missed, with an error in a change of 1.18 J/m², against a bar of 0.45 and 1.44 for predicting no change", "least_change_taken_as_resolved": "1.45 J/m²"}, "contact potential": {"bar": "missed, with an error in a change of 0.41 eV, against a bar of 0.30 and 0.82 for predicting no change", "least_change_taken_as_resolved": "0.45 eV"}}}, "warnings": ["Nothing tests how far the two crystals would react in time, or whether this interface could be grown. Other faces, endings or oxygen contents can give very different values."], "substrate": {"formula": "Mo5Si3", "space_group": "I4/mcm", "lattice_lengths_A": [9.634, 9.634, 4.892], "face": "(101)", "cells_in_the_ending": 1, "outer_planes_before_relaxing": "Mo, Mo at 0.7 Å, MoSi at 1.2 Å, Mo₂Si at 1.5 Å", "on_the_relaxed_bare_face": "each element's outermost atom lies at a depth of 0.0 Å for Mo and 0.6 Å for Si", "bare_work_function_eV": 4.26}, "film": {"formula": "Ta2N", "space_group": "P-31m", "lattice_lengths_A": [5.279, 5.279, 4.923], "face": "(10-10)", "cells_in_the_ending": 1, "outer_planes_before_relaxing": "Ta₂N, Ta₂N at 1.5 Å", "on_the_relaxed_bare_face": "each element's outermost atom lies at a depth of 0.0 Å for N and 0.1 Å for Ta", "note": "The lattice lengths are the unstrained crystal's, and the bare levels the strained film's.", "bare_work_function_eV": 4.23}, "fit": "2 cells of Ta₂N(10-10) on 1 of Mo₅Si₃(101), with [1-21-3] along [1-1-1], in 52.0 Å² and 102 atoms; the film is strained by +2.3% and −2.2% in the plane and +0.4% along its normal", "values": {"work_of_separation_J_per_m2": 4.91, "shortest_distance_across_A": 2.09, "contact_potential_eV": -0.04}, "standard_errors": {}, "definitions": {"work_of_separation_J_per_m2": "The energy to part the interface into two relaxed slabs, with the film still strained.", "shortest_distance_across_A": "The shortest distance between an atom of the substrate and one of the film.", "contact_potential_eV": "The film's work function less the substrate's, on the bare faces that join."}, "search": ["the learned potential PET-MAD, with D3's dispersion, relaxed 48 placings of 3 pairs of endings, and has a work of separation of 5.08 J/m² for this one", "Mo₅Si₃ ends, before relaxing and in one cell of its face, in Mo, Mo at 0.7 Å, MoSi at 1.2 Å, Mo₂Si at 1.5 Å", "Ta₂N ends, before relaxing and in one cell of its face, in Ta₂N, Ta₂N at 1.5 Å"], "other_endings": ["in the same DFT with Mo₅Si₃ ending in Mo, MoSi at 0.5 Å, Mo₂Si at 0.8 Å, Si at 1.1 Å, which ranks 0.21 J/m² behind: contact potential −0.29 eV and work of separation 4.55 J/m², with a bare work function of 4.52 eV for Mo₅Si₃ and N–Si nearest across (its joined cell's furthest atom, of Si, moved 0.48 Å)", "in the same DFT with Mo₅Si₃ ending in MoSi, Mo₂Si at 0.4 Å, Si at 0.7 Å, Mo at 1.1 Å, which ranks 0.64 J/m² behind: contact potential −0.28 eV and work of separation 4.28 J/m², with a bare work function of 4.50 eV for Mo₅Si₃ and N–Mo nearest across (its joined cell's furthest atom, of Ta, moved 0.33 Å)"], "bonding": "shortest distance across 2.09 Å (N–Mo, the film's atom first); contacts within 1.17 times their covalent radii and 0.7 Å of both atoms' shortest: N–Mo 5.8 per nm² at 2.09–2.34 Å, Ta–Mo 17.3 per nm² at 2.62–3.17 Å, Ta–Si 7.7 per nm² at 2.68–2.86 Å", "structure": {"cell_A": [[7.238, 0.0, 0.0], [0.827, 7.19, 0.0], [0.0, 0.0, 40.32]], "symbols": "Si Mo Mo Si Mo Si Mo Mo Si Mo Mo Si Mo Si Mo Mo Si Mo Mo Si Mo Si Mo Mo Si Mo Mo Si Mo Si Mo Mo Si Mo Mo Si Mo Si Mo Mo Si Mo Mo Si Mo Si Mo Mo Ta Ta N Ta Ta N Ta Ta N Ta Ta N Ta Ta N Ta Ta N Ta Ta N Ta Ta N Ta Ta N Ta Ta N Ta Ta N Ta Ta N Ta Ta N Ta Ta N Ta Ta N Ta Ta N Ta Ta N Ta Ta N", "substrate_atoms": 48, "positions_from_the_learned_potential_A": [[0.79, 2.93, 7.37], [6.79, 5.14, 7.67], [0.52, 0.45, 7.6], [4.5, 4.05, 7.5], [3.05, 1.91, 7.9], [5.09, 0.34, 7.89], [2.19, 4.79, 8.41], [6.02, 2.48, 8.94], [3.07, 7.0, 9.35], [5.1, 5.5, 9.64], [7.74, 6.96, 9.73], [3.75, 3.34, 9.77], [1.38, 2.21, 9.91], [7.33, 4.35, 10.09], [4.24, 0.89, 10.49], [2.34, 4.99, 11.15], [6.49, 1.52, 11.57], [5.24, 3.68, 11.8], [6.92, 6.17, 11.92], [2.9, 2.58, 11.93], [1.53, 0.37, 12.02], [4.37, 6.05, 12.27], [0.55, 3.38, 12.67], [4.41, 1.04, 13.34], [1.42, 5.56, 13.73], [3.42, 4.04, 13.98], [6.1, 5.44, 14.09], [2.07, 1.84, 14.09], [6.97, 0.74, 14.2], [5.69, 2.91, 14.43], [3.43, 6.61, 14.81], [0.73, 3.53, 15.51], [4.85, 0.03, 15.89], [3.57, 2.23, 16.11], [5.26, 4.67, 16.3], [1.23, 1.12, 16.26], [0.74, 6.09, 16.35], [2.71, 4.53, 16.74], [6.13, 1.92, 16.93], [3.56, 6.78, 17.61], [7.1, 4.12, 18.06], [1.71, 2.51, 18.39], [4.49, 4.11, 18.68], [0.44, 0.36, 18.47], [6.2, 6.48, 18.42], [4.0, 1.54, 18.5], [1.96, 5.29, 19.22], [6.13, 1.92, 19.61], [7.24, 3.75, 32.81], [3.29, 2.92, 32.81], [5.27, 3.34, 32.95], [5.14, 4.87, 31.43], [5.4, 1.8, 31.43], [1.65, 3.34, 31.49], [3.1, 3.04, 29.88], [7.43, 3.64, 29.88], [5.27, 3.34, 29.91], [5.4, 1.84, 28.37], [5.13, 4.84, 28.36], [7.28, 5.14, 28.36], [3.11, 3.06, 26.83], [7.42, 3.62, 26.83], [6.87, 1.54, 26.83], [5.13, 4.85, 25.3], [5.4, 1.83, 25.3], [3.24, 1.53, 25.31], [7.43, 3.61, 23.81], [3.1, 3.04, 23.8], [5.27, 3.36, 23.77], [5.13, 4.88, 22.25], [5.4, 1.83, 22.29], [5.65, 6.95, 22.19], [3.19, 2.94, 20.79], [7.39, 3.86, 20.81], [5.26, 3.43, 20.76], [3.21, 0.16, 32.81], [7.33, 6.52, 32.81], [2.06, 6.94, 32.95], [1.11, 1.28, 31.43], [2.19, 5.4, 31.43], [5.68, 6.94, 31.49], [7.13, 6.64, 29.88], [3.4, 0.04, 29.88], [2.06, 6.93, 29.91], [2.2, 5.43, 28.37], [1.09, 1.24, 28.36], [3.25, 1.54, 28.36], [7.14, 6.65, 26.83], [3.38, 0.03, 26.83], [3.66, 5.14, 26.83], [1.09, 1.25, 25.29], [2.2, 5.43, 25.3], [7.28, 5.13, 25.31], [3.39, 0.05, 23.76], [7.16, 6.65, 23.79], [2.07, 6.95, 23.73], [1.09, 1.24, 22.14], [2.29, 5.35, 22.27], [1.63, 3.3, 22.22], [7.25, 6.67, 20.85], [3.32, 0.04, 20.59], [2.13, 6.78, 20.81]], "relaxed_positions_A": [[0.79, 2.93, 7.37], [6.79, 5.14, 7.67], [0.52, 0.45, 7.6], [4.5, 4.05, 7.5], [3.05, 1.91, 7.9], [5.09, 0.34, 7.89], [2.19, 4.79, 8.41], [6.02, 2.48, 8.94], [3.07, 7.0, 9.35], [5.1, 5.5, 9.64], [7.74, 6.96, 9.73], [3.75, 3.34, 9.77], [1.38, 2.21, 9.91], [7.33, 4.35, 10.09], [4.24, 0.89, 10.49], [2.34, 4.99, 11.15], [6.49, 1.52, 11.57], [5.24, 3.68, 11.8], [6.92, 6.17, 11.92], [2.9, 2.58, 11.93], [1.53, 0.37, 12.02], [4.37, 6.05, 12.27], [0.55, 3.38, 12.67], [4.41, 1.04, 13.34], [1.42, 5.56, 13.73], [3.42, 4.04, 13.98], [6.1, 5.44, 14.09], [2.07, 1.84, 14.09], [6.96, 0.76, 14.2], [5.7, 2.93, 14.44], [3.43, 6.62, 14.77], [0.75, 3.56, 15.55], [4.86, 0.03, 15.89], [3.57, 2.23, 16.11], [5.26, 4.69, 16.33], [1.23, 1.12, 16.27], [0.78, 6.09, 16.34], [2.75, 4.52, 16.78], [6.13, 1.93, 16.92], [3.58, 6.79, 17.64], [7.1, 4.13, 18.1], [1.7, 2.51, 18.39], [4.5, 4.12, 18.75], [0.45, 0.35, 18.48], [6.18, 6.5, 18.41], [3.99, 1.56, 18.54], [2.03, 5.28, 19.28], [6.12, 1.89, 19.65], [7.26, 3.73, 32.84], [3.32, 2.91, 32.83], [5.29, 3.32, 32.98], [5.16, 4.86, 31.46], [5.42, 1.79, 31.46], [1.67, 3.33, 31.52], [3.12, 3.03, 29.91], [7.46, 3.62, 29.91], [5.29, 3.32, 29.93], [5.43, 1.82, 28.39], [5.15, 4.82, 28.39], [7.3, 5.12, 28.38], [3.13, 3.04, 26.86], [7.44, 3.61, 26.86], [6.89, 1.52, 26.86], [5.15, 4.83, 25.34], [5.43, 1.82, 25.36], [3.27, 1.52, 25.35], [7.46, 3.6, 23.84], [3.12, 3.01, 23.83], [5.29, 3.34, 23.81], [5.14, 4.85, 22.28], [5.45, 1.81, 22.34], [5.67, 6.92, 22.23], [3.22, 2.9, 20.84], [7.43, 3.81, 20.86], [5.29, 3.4, 20.83], [3.23, 0.14, 32.84], [7.35, 6.5, 32.83], [2.08, 6.92, 32.98], [1.13, 1.26, 31.46], [2.21, 5.38, 31.46], [5.7, 6.92, 31.52], [7.15, 6.62, 29.91], [3.42, 0.02, 29.91], [2.08, 6.92, 29.93], [2.22, 5.42, 28.39], [1.12, 1.23, 28.39], [3.27, 1.53, 28.38], [7.17, 6.64, 26.86], [3.41, 0.01, 26.86], [3.68, 5.12, 26.86], [1.11, 1.23, 25.32], [2.22, 5.42, 25.34], [7.3, 5.12, 25.34], [3.42, 0.04, 23.8], [7.17, 6.63, 23.82], [2.09, 6.92, 23.77], [1.13, 1.21, 22.18], [2.33, 5.35, 22.32], [1.67, 3.27, 22.27], [7.24, 6.59, 20.87], [3.35, 0.0, 20.63], [2.14, 6.77, 20.86]], "largest_force_eV_per_A": 0.075}, "run_times": ["structure search with the learned potential PET-MAD and D3 (102 atoms): 258 s on 16 vCPUs (AMD EPYC).", "r²SCAN+rVV10 relaxation of a slab in our DFT code, 7 runs (48 to 102 atoms): 43 to 195 s each on 16 vCPUs (AMD EPYC, Intel Xeon).", "r²SCAN+rVV10 single point of a slab in our DFT code, 7 runs (48 to 102 atoms): 56 to 367 s each on 16 vCPUs (AMD EPYC, Intel Xeon)."]}